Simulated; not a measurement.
{"formula": "TlBa2PuF8", "space_group": "I-4m2", "property": "magnetic ground state among collinear orders", "method": {"name": "r²SCAN", "program": "dft", "known_error": "On compounds of Ce, Yb and the actinides in our tests, it told rightly whether a magnet has a net moment or is an antiferromagnet in 29 of 41, and gave moments to 30 of 43 that have no magnetic order."}, "notes": ["The moments are spins alone, and a site's is that within a sphere whose radius is about 0.4 of its atom's shortest bond.", "A partly filled 5f shell has several states in r²SCAN, and a calculation can end in one that is up to 0.1 eV per atom above the lowest, with another gap and another ranking of the magnetic orders.", "The moments on plutonium are the spins alone, without the orbital moment, which opposes the spin and is usually as large or larger. The real moments on plutonium, and their order, may be quite different, or they may vanish. With five 5f electrons plutonium's real moment is about 1 μB at most, and with six it is zero, so a larger spin here doesn't mean a larger real moment.", "The fillings of the 5f orbitals in these states weren't compared, so some of the difference between them may not be a coupling of the spins."], "caution": "Some of these results are doubtful; see the notes after them.", "structure": {"cell": {"a": 6.043, "c": 12.329}, "sites": [["Tl", "2a", 0, 0, 0], ["Ba", "2b", 0, 0, 0.5], ["Ba", "2c", 0, 0.5, 0.25], ["Pu", "2d", 0, 0.5, 0.75], ["F", "16j", 0.2236, 0.2594, 0.638]], "relaxed_in": "r²SCAN", "starting_structure": "a calculated one from the Alexandria database"}, "values": {"magnetic_order": "ferrimagnetic", "kind_of_order_is_decided_in_this_method": true, "net_moment_μB_per_formula_unit": 0.0, "site_moments_μB": {"Pu": [4.5, -4.5]}, "list_of_orders_from_another_structure_or_filling": [{"order": "the ground state's order (spins opposed in half of the Pu–Pu pairs at 6.04 Å and half at 7.51 Å)", "energy_meV_per_magnetic_atom": -58}, {"order": "spins opposed in none of the Pu–Pu pairs at 6.04 Å and all at 7.51 Å", "energy_meV_per_magnetic_atom": -0.2}, {"order": "parallel spins", "energy_meV_per_magnetic_atom": 0}, {"order": "spins opposed in all of the Pu–Pu pairs at 6.04 Å and half at 7.51 Å", "energy_meV_per_magnetic_atom": 0.1}]}, "ground_state": {"method": "r²SCAN", "program": "dft", "energy_above_hull_meV_per_atom": 22}, "notes_on_the_results": {"notes": ["By their coarse meshes of k-points, the list's energies can be several meV off.", "The runs in the list of orders had another structure, spin state or filling of the orbitals than the ground state, so their energies don't measure the coupling of its spins.", "Its opposed Pu moments are equal, as in an antiferromagnet, and it counts as ferrimagnetic only because the cell that was calculated lacks the symmetry that relates their sites in the structure that is given. Spins are opposed in half of the Pu–Pu pairs at 6.04 Å and in half at 7.50 Å.", "This is the lowest state found from four collinear starts. The list's distances and energies, per Pu, are from rougher runs with fewer k-points, on the structure to which parallel spins first relaxed. With the two compared states relaxed and with the full k-points, this state lies 29 meV per Pu below parallel spins.", "Parallel spins gain 35 meV per Pu by a distortion that changes the crystal's symmetry, to which an opposed order led, and the comparison allows for that. Much of that gain may come from another filling of the f orbitals, and not from the atoms' moves.", "In its magnetic order, a distortion shifts atoms by up to 0.03 Å, which is averaged out in the structure that is given. Before that averaging, Pu has 8 F (4 at 2.40 and 4 at 2.43 Å).", "r²SCAN puts the filled 5f levels of plutonium too high and the empty ones too low, so the real gap may be much wider than r²SCAN's, as it was by 1.5 to 2 eV in our tests of three dioxides. The ground state leaves out spin–orbit coupling, which may narrow or close its gap.", "Its bands and formation energy have no values with spin–orbit coupling, since the further runs for that didn't find the crystal's gap again, even without the coupling.", "The sizes of their spin moments in μB with the coupling, and in brackets without it, are: Pu 4.35 (4.50)."]}}